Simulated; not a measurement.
{"formula": "BaSrHf2O6", "space_group": "I-42m", "property": "dielectric response", "method": {"name": "r²SCAN perturbation theory, at 0 K", "program": "dft"}, "notes": ["The indices and the reflectance, at normal incidence, hold well below the gap and above the vibrations, and the polarisability is by Clausius and Mossotti's relation. A single permittivity is a mean over directions, and the single index and the reflectance follow from the mean electronic permittivity. The principal indices are listed lowest first, and the birefringence is their spread.", "Tensors have x along a and y in the plane of a and b, and a Born tensor is that of the atom at its site's listed position, with a row for each direction of the field. An element's sites are numbered in the structure's order.", "The listed frequencies are harmonic, at Γ and transverse, with each degenerate set given once, and a negative one is imaginary. Stability away from Γ wasn't calculated.", "The values leave out spin–orbit coupling.", "The remaining notes are on the crystal's structure and ground state.", "The gap in r²SCAN is typically 20 to 30% too narrow, by our tests."], "caution": "Some of these results are doubtful; see the notes after them.", "values": {"static_permittivity": null, "electronic_permittivity": 4.21, "ionic_permittivity": null, "refractive_index": 2.05, "principal_refractive_indices": [2.047, 2.047, 2.064], "birefringence": 0.017, "reflectance_below_the_gap": 0.119, "electronic_polarisability_Å3_per_formula_unit": 17.5, "static_permittivity_tensor": null, "electronic_permittivity_tensor": [[4.19, 0, 0], [0, 4.19, 0], [0, 0, 4.26]], "born_charges_e": [{"site": "Ba", "mean": 2.7, "tensor": [[2.64, 0, 0], [0, 2.64, 0], [0, 0, 2.81]]}, {"site": "Sr", "mean": 2.54, "tensor": [[2.48, 0, 0], [0, 2.48, 0], [0, 0, 2.64]]}, {"site": "Hf", "mean": 5.69, "tensor": [[5.67, -0.21, 0], [0.21, 5.67, 0], [0, 0, 5.71]]}, {"site": "O1", "mean": -2.76, "tensor": [[-1.79, 0, 0], [0, -2.02, 0], [0, 0, -4.48]]}, {"site": "O2", "mean": -2.77, "tensor": [[-3.17, 1.25, -0.06], [1.25, -3.17, -0.06], [-0.06, -0.06, -1.98]]}], "infrared_active_frequencies_cm-1": [-35, 111, 122, 124, 131, 193, 213, 222, 243, 391, 397, 525, 534], "permittivity_that_each_adds": null, "other_optical_frequencies_cm-1": [183, 223, 251, 580, 582, 818], "highest_polar_longitudinal_frequency_cm-1": 701}, "structure": {"cell": {"a": 5.824, "c": 8.34}, "sites": [["Ba", "2a", 0, 0, 0], ["Sr", "2b", 0, 0, 0.5], ["Hf", "4d", 0, 0.5, 0.25], ["O", "4c", 0, 0.5, 0], ["O", "8i", 0.212, 0.212, 0.2595]], "relaxed_in": "r²SCAN", "starting_structure": "a calculated one from the Alexandria database"}, "ground_state": {"method": "r²SCAN", "program": "dft", "energy_above_hull_meV_per_atom": 14, "magnetic_order": "none"}, "notes_on_the_results": {"notes": ["The static permittivity is too unsure to count as a result. A vibration at Γ is imaginary, at 35i cm⁻¹, so in r²SCAN the crystal would distort, unless zero-point motion or heat holds it. The ions' response holds only at a minimum. Moving the atoms along the vibration at 35i cm⁻¹ would lower the space group to Cm or C2, or further, depending on how its components are combined. From the electrons and the real vibrations alone, the static permittivity would be 32.0 in the plane of a and b and 30.1 along c, with a mean of 31.4. That leaves out a polar vibration that came out imaginary or at zero, so a real crystal's value may be far higher for a field along that vibration's dipole.", "The lowest optical vibration's kinetic energy is 84% O and 16% Sr, and the highest one's 100% O.", "By site, the lowest vibration's kinetic energy is 51% O1, 33% O2 and 16% Sr."], "on_the_method": {"known_error": "In our tests against measurements, in r²SCAN, electronic permittivities under 5, in transition metals' compounds, were typically 10% off (4 crystals)."}}, "run_times": {"this_property": ["r²SCAN DFPT Γ-point phonons, permittivity and Born charges with their ground state (10 atoms, 75 k-points, further k-points of its own for the field's response): 24 s on 16 vCPUs (AMD EPYC)."]}}